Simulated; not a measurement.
{"formula": "Y2InSn", "space_group": "P2_1/m", "property": "orbital make-up of the electronic states", "method": {"name": "r²SCAN, with Löwdin's projections of the states", "program": "our DFT code", "known_error": "In our tests on 61 crystals, our DFT code and VASP agreed within 0.05 eV on a centre and 1 point on a share nine times in ten, but another choice of orbitals often changes a share by 10 to 60% of itself, and typically moves a centre by 0.1 eV, or by 0.3 for an early metal's d and 0.7 for a metal's p."}, "notes": ["Our DFT code projects the states on free atoms' orbitals, made orthogonal by Löwdin's method, and our own script averages over energy, so counts and shares are approximate.", "A shell's centre is the mean energy of the middle 80% of its filled states, over all its element's atoms, and its marks are the means around their 10% and 90% points. Its count includes its share of the bonds, so a formally empty shell has one too.", "Energies are from the Fermi level, and states are counted down to −17 eV. A shell may have gaps between its marks, so its centre is a mean and needn't be a level. Weight in a distant band can pull a mark far out, and the centre too.", "Densities of states are of both spins, and are converged to about 5%, except beside narrow peaks and in dips. Those at the Fermi level are averaged over about 0.1 eV, so beside a steep edge they take in its tail.", "The rest of the states lies in shells that aren't named, such as most elements' outer s, or in no orbital, as between the atoms. Most metals' empty p shells aren't projected on, so their neighbours' counts and shares take in part of that weight.", "The d shell of Y is wide enough to take in part of the neighbours' states, so its weight in the filled states and at the Fermi level can be too high.", "These states are calculated without spin–orbit coupling, which would split In 5p and Sn 5p."], "values": {"filled_shells": {"Y 4d": {"electrons_per_atom": 2.0, "centre_eV": -1.65, "lower_mark_eV": -5.7, "upper_mark_eV": -0.2}, "In 5s": {"electrons_per_atom": 1.2, "centre_eV": -5.64, "lower_mark_eV": -8.5, "upper_mark_eV": -2.6}, "In 5p": {"electrons_per_atom": 2.4, "centre_eV": -2.01, "lower_mark_eV": -5.9, "upper_mark_eV": -0.6}, "Sn 5s": {"electrons_per_atom": 1.3, "centre_eV": -7.57, "lower_mark_eV": -8.8, "upper_mark_eV": -4.5}, "Sn 5p": {"electrons_per_atom": 3.0, "centre_eV": -2.33, "lower_mark_eV": -5.0, "upper_mark_eV": -1.0}}, "states_at_the_fermi_level_per_eV_per_atom": 0.68, "mean_states_per_eV_per_atom_in_ranges_from_the_fermi_level": {"−1.5 to 0 eV": 0.68, "−0.3 to 0 eV": 0.77, "0 to 0.3 eV": 0.58, "0 to 1.5 eV": 0.52}, "shares_at_the_fermi_level_percent": {"Y 4d": 75, "In 5p": 12, "Sn 5p": 8, "the rest": 4}, "states_at_the_fermi_level_per_eV_per_atom_of_its_element": {"Y 4d": 1.03, "In 5s": 0.01, "In 5p": 0.33, "Sn 5s": 0.01, "Sn 5p": 0.21}}, "structure": {"cell": {"a": 6.138, "b": 4.293, "c": 8.901, "beta": 107.9}, "sites": [["Y", "2e", 0.2005, 0.25, 0.4294], ["Y", "2e", 0.7059, 0.25, 0.9333], ["In", "2e", 0.6164, 0.25, 0.2953], ["Sn", "2e", 0.1219, 0.25, 0.7944]], "relaxed_in": "r²SCAN", "starting_structure": "a calculated one from the Alexandria database"}, "ground_state": {"method": "r²SCAN", "program": "our DFT code", "energy_above_hull_meV_per_atom": 19, "magnetic_order": "none"}, "notes_on_the_results": {"notes": ["Within 1.5 eV of the Fermi level the density of states, per eV and atom and averaged over about 0.1 eV, is highest (1.03) at −1.00 eV. It stays above half of that from −2.38 to −0.78 eV, which reaches beyond those 1.5 eV. Within 1.5 eV of the Fermi level it is lowest (0.36) at −0.60 eV."]}, "run_times": {"this_property": ["Our DFT code, r²SCAN single point with density of states (8 atoms, 240 k-points, 1,320-point k-mesh for the density of states): 33 s on 16 vCPUs (AMD EPYC)."]}}